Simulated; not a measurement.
{"material": "amorphous SiO₂/largely crystalline HfO₂ with an oxide layer of 50% B and 50% Lu", "family": "dipole layers between amorphous silica and largely crystalline hafnia", "design": {"dopant": "B", "codopant": "Lu", "share": 50}, "added_cations_1e14_per_cm2": {"B": 3.63, "Lu": 3.63}, "method": "Learned potentials made this structure. NEP89 quenched the two films, and PET-MAD relaxed them, and then, with every mass set to 25 u, melted the middle of the stack at 5000 K, held it at 3200 K for 4.5 ps, cooled it to 1400 K in 9 ps and then to 100 K, and relaxed it. r²SCAN at 500 eV (PAW, Γ point, dipole correction) then relaxed it for up to 12 steps, towards 0.12 eV/Å. Atoms tagged 0 stayed where the potentials put them, and those tagged 2 moved as one body. The undoped stacks' and crystalline oxides' values were calculated beforehand in the DFT code, with the same PAW files. A threshold shift is the vacuum step of a blank, which is the same stack with a layer of HfO₂, less this stack's.", "check_against_measurements": "This method missed its check: for six elements, differences between mean shifts were 0.32 V off, where 0.25 was allowed and predicting no change gives 0.44. That supports a large change's direction, and not its size. The other quantities are unchecked. No measured shift was compared for B. No measured shift was compared for Lu.", "limits": "There is no silicon channel, gate metal or fixed charge, and the layer was put at the interface by hand. The potentials have no explicit long-range electrostatics. PET-MAD's energies favour large dipoles more than r²SCAN's do, so it probably exaggerates differences between layers. The slab's free faces can set its gap. The melt's height is fixed by an assumed volume for each oxide, which the added thickness mostly repeats.", "note": "This is one small glass. Its step scatters from glass to glass by 0.6 to 1.2 V, depending on the layer, so only the mean of many is a prediction. A state's shares are as the DFT code divides it among the atoms, and another division would give other shares.", "zero_of_the_shifts": "The blank only adds HfO₂ to HfO₂, which should shift nothing, yet its vacuum step lies 0.26 ± 0.05 V from that of the stack with no layer, for an unknown cause. So the zero of these shifts is unsure by about that much, and those from the blank were mostly more negative than the measured ones. This layer's mean shift is negative from the blank and positive from the stack with no layer, so the calculation doesn't show which way it moves a threshold.", "threshold_shift_of_all_cells_V": {"mean": -0.141, "standard_error": 0.079, "cells": 125, "mean_from_the_stack_with_no_layer": 0.133}, "r2SCAN": {"vacuum_step_hafnia_less_silica_eV": -0.489, "slab_gap_eV": 4.494, "highest_filled_state_shares": {"Si": 0.0, "O": 0.94, "Hf": 0.05, "B": 0.01, "Lu": 0.0}, "lowest_empty_state_shares": {"Si": 0.0, "O": 0.38, "Hf": 0.61, "B": 0.0, "Lu": 0.0}, "threshold_shift_V": -0.132, "largest_force_left_eV_per_angstrom": 0.077, "dopants": {"B": {"effective_coordination_number": 2.93, "oxygen_bond_angstrom": 1.374, "share_of_its_oxygens_on_Si": 0.33, "share_of_its_oxygens_on_Hf": 0.42}, "Lu": {"effective_coordination_number": 5.02, "oxygen_bond_angstrom": 2.21, "share_of_its_oxygens_on_Si": 0.58, "share_of_its_oxygens_on_Hf": 0.42}}, "Si_O_Si_bridges": 39, "oxygens_on_one_Si": 18, "O_O_bonds": 0}, "structure_from_the_learned_potentials": {"cell_angstrom": [10.5, 10.5, 29.0], "elements": "Si O O Si Si O O O O Si O O O Si O Si O Si O O O O Si O Si Si Si Si O O Si O O O Si Si Si Si O O O O Si O O O Si O O O O O O O O Si O O O O O O O O O Si O Si O Si O Si O O O Hf O O Hf O Hf Hf Hf O O Hf Hf O Hf O O O Hf O Hf O O O O O Hf Hf O O Hf O Hf O O O O O O Hf Hf O O Hf O O O O O Hf O Hf O O O Hf O Hf O O O Hf Hf O O Hf O O O O O B B O O O Lu O O O O O Lu B Lu O O Lu O B", "tags": "01111010111010101101110001110011001101001000010100111111110111100010000121221121212121122221121111212221221111211112212212112222221221121211212111111111111111111111", "positions_angstrom": [[6.169, 8.598, 8.55], [9.778, 9.559, 12.155], [9.964, 3.21, 9.797], [8.625, 0.238, 11.759], [5.428, 0.128, 18.242], [3.147, 6.063, 6.791], [6.13, 6.374, 11.9], [7.966, 6.501, 6.048], [5.389, 7.952, 9.799], [4.659, 6.732, 15.45], [0.297, 2.117, 14.973], [3.481, 0.656, 8.211], [8.937, 5.056, 11.479], [1.668, 5.991, 7.481], [3.365, 7.736, 15.687], [1.436, 3.488, 6.182], [2.979, 9.897, 13.578], [2.324, 0.222, 12.427], [7.749, 8.847, 8.742], [2.206, 3.416, 13.513], [5.074, 1.318, 10.196], [1.008, 7.458, 11.447], [9.06, 3.06, 6.528], [9.16, 4.525, 7.172], [2.323, 1.757, 8.398], [10.244, 4.149, 11.117], [7.5, 5.763, 11.152], [1.947, 6.418, 10.605], [2.502, 4.258, 5.169], [5.231, 5.897, 5.391], [8.842, 7.903, 9.397], [5.718, 7.92, 15.001], [0.892, 1.212, 8.92], [1.892, 6.64, 8.961], [5.011, 7.436, 11.287], [0.891, 2.553, 13.504], [6.396, 6.218, 6.535], [0.437, 8.935, 11.146], [6.425, 4.864, 7.472], [9.197, 1.808, 7.561], [5.835, 0.056, 13.596], [5.918, 7.503, 7.391], [6.14, 3.351, 6.895], [2.119, 2.193, 6.846], [5.834, 2.175, 7.965], [2.893, 2.766, 9.534], [3.899, 4.96, 5.818], [3.506, 6.698, 11.14], [10.445, 3.09, 5.587], [4.702, 3.563, 6.146], [1.739, 9.9, 11.141], [3.241, 1.475, 11.918], [1.152, 4.997, 10.896], [10.329, 3.264, 12.489], [4.286, 5.639, 14.363], [3.891, 2.302, 10.72], [4.512, 3.703, 11.276], [9.053, 0.875, 10.27], [7.493, 2.953, 6.013], [5.602, 2.828, 15.127], [8.081, 7.17, 10.606], [10.144, 8.789, 9.739], [0.99, 0.976, 12.998], [9.209, 6.753, 8.379], [0.376, 6.528, 6.56], [5.028, 0.92, 8.629], [7.163, 10.023, 11.647], [9.854, 1.72, 9.043], [5.696, 10.062, 8.129], [9.309, 6.097, 6.93], [1.32, 4.409, 7.542], [4.684, 2.297, 16.35], [7.371, 10.229, 22.013], [9.107, 8.665, 20.06], [2.118, 2.493, 23.779], [5.622, 3.865, 22.304], [7.565, 5.798, 18.852], [2.14, 8.96, 20.195], [3.873, 6.448, 23.406], [3.132, 2.368, 15.888], [2.121, 3.863, 22.306], [3.918, 8.136, 19.659], [9.12, 9.115, 22.306], [2.323, 10.34, 16.407], [5.624, 5.303, 23.83], [7.455, 2.184, 19.667], [0.62, 7.503, 19.688], [7.37, 7.703, 21.822], [0.373, 6.45, 23.406], [0.368, 7.702, 21.822], [9.121, 7.744, 23.78], [5.734, 8.965, 20.254], [9.898, 10.404, 14.705], [5.623, 0.053, 23.829], [1.681, 8.526, 16.492], [2.555, 7.09, 18.165], [7.344, 3.416, 18.175], [9.117, 3.518, 20.073], [2.118, 7.743, 23.782], [9.31, 0.999, 19.503], [2.12, 9.114, 22.308], [7.373, 6.45, 23.406], [3.866, 7.702, 21.823], [8.877, 5.928, 16.319], [0.371, 1.2, 23.404], [0.371, 10.228, 22.016], [9.068, 9.892, 18.242], [4.857, 1.077, 19.416], [0.161, 3.144, 17.839], [2.233, 6.229, 20.222], [0.367, 2.452, 21.82], [5.144, 8.771, 12.204], [8.323, 9.488, 15.288], [0.403, 2.385, 19.693], [9.12, 4.585, 17.995], [9.121, 0.053, 23.83], [3.865, 2.452, 21.82], [1.388, 1.661, 16.731], [0.373, 4.979, 22.017], [2.122, 0.052, 23.83], [5.486, 6.032, 16.697], [5.618, 2.495, 23.775], [3.5, 4.846, 18.679], [5.719, 4.939, 18.399], [2.124, 5.302, 23.831], [3.872, 1.201, 23.404], [9.118, 2.495, 23.776], [3.872, 4.978, 22.016], [5.619, 7.744, 23.778], [9.122, 3.866, 22.304], [4.62, 9.236, 18.048], [7.372, 1.201, 23.403], [3.87, 10.228, 22.016], [5.626, 3.612, 20.152], [10.112, 0.421, 16.737], [5.621, 9.116, 22.305], [3.728, 2.779, 19.567], [7.367, 2.454, 21.819], [1.99, 3.504, 20.292], [7.198, 7.589, 19.691], [9.122, 5.303, 23.83], [5.299, 6.602, 19.526], [7.372, 4.98, 22.014], [5.15, 0.739, 16.671], [2.082, 1.604, 18.669], [8.501, 4.909, 15.431], [6.06, 9.816, 12.508], [4.804, 3.108, 17.719], [6.683, 4.487, 10.458], [7.066, 0.409, 18.471], [7.607, 2.862, 14.185], [0.481, 8.773, 14.975], [0.254, 8.666, 17.999], [6.34, 3.387, 12.588], [8.688, 3.652, 15.955], [10.281, 5.932, 18.886], [7.605, 7.646, 15.89], [5.929, 3.853, 11.403], [4.223, 3.764, 13.667], [8.679, 1.103, 13.168], [7.663, 8.42, 17.876], [4.454, 9.721, 15.005], [7.872, 5.069, 14.261], [2.73, 5.92, 19.0]]}, "structure_after_r2SCAN": {"cell_angstrom": [10.5, 10.5, 29.0], "elements": "Si O O Si Si O O O O Si O O O Si O Si O Si O O O O Si O Si Si Si Si O O Si O O O Si Si Si Si O O O O Si O O O Si O O O O O O O O Si O O O O O O O O O Si O Si O Si O Si O O O Hf O O Hf O Hf Hf Hf O O Hf Hf O Hf O O O Hf O Hf O O O O O Hf Hf O O Hf O Hf O O O O O O Hf Hf O O Hf O O O O O Hf O Hf O O O Hf O Hf O O O Hf Hf O O Hf O O O O O B B O O O Lu O O O O O Lu B Lu O O Lu O B", "tags": "01111010111010101101110001110011001101001000010100111111110111100010000121221121212121122221121111212221221111211112212212112222221221121211212111111111111111111111", "positions_angstrom": [[6.169, 8.598, 8.55], [9.844, 9.598, 12.082], [9.968, 3.207, 9.81], [8.646, 0.238, 11.702], [5.736, 0.084, 17.986], [3.147, 6.063, 6.791], [6.162, 6.471, 11.877], [7.966, 6.501, 6.048], [5.386, 7.93, 9.771], [4.893, 6.723, 15.189], [0.555, 2.082, 14.794], [3.481, 0.656, 8.211], [8.873, 5.048, 11.438], [1.668, 5.991, 7.481], [3.556, 7.679, 15.405], [1.436, 3.488, 6.182], [2.956, 10.025, 13.527], [2.377, 0.295, 12.304], [7.749, 8.847, 8.742], [2.267, 3.557, 13.283], [5.124, 1.336, 10.176], [1.007, 7.488, 11.415], [9.06, 3.06, 6.528], [9.16, 4.525, 7.172], [2.323, 1.757, 8.398], [10.215, 4.197, 11.091], [7.505, 5.874, 11.102], [1.946, 6.434, 10.602], [2.502, 4.258, 5.169], [5.231, 5.897, 5.391], [8.886, 7.945, 9.374], [5.894, 7.942, 14.709], [0.892, 1.212, 8.92], [1.892, 6.64, 8.961], [4.993, 7.466, 11.267], [0.993, 2.644, 13.332], [6.396, 6.218, 6.535], [0.5, 8.976, 11.069], [6.425, 4.864, 7.472], [9.197, 1.808, 7.561], [5.823, 0.161, 13.433], [5.918, 7.503, 7.391], [6.14, 3.351, 6.895], [2.119, 2.193, 6.846], [5.834, 2.175, 7.965], [2.912, 2.783, 9.506], [3.899, 4.96, 5.818], [3.502, 6.713, 11.13], [10.445, 3.09, 5.587], [4.702, 3.563, 6.146], [1.838, 9.896, 11.04], [3.373, 1.526, 11.889], [1.116, 5.03, 10.871], [10.261, 3.397, 12.538], [4.495, 5.547, 14.194], [3.957, 2.352, 10.665], [4.58, 3.763, 11.154], [9.033, 0.865, 10.21], [7.493, 2.953, 6.013], [6.035, 2.885, 14.92], [8.196, 7.255, 10.646], [10.203, 8.831, 9.659], [1.02, 1.145, 12.634], [9.209, 6.753, 8.379], [0.376, 6.528, 6.56], [5.028, 0.92, 8.629], [7.206, 9.985, 11.582], [9.854, 1.72, 9.043], [5.696, 10.062, 8.129], [9.309, 6.097, 6.93], [1.32, 4.409, 7.542], [5.095, 2.267, 16.068], [7.694, 10.243, 21.703], [9.409, 8.673, 19.761], [2.44, 2.508, 23.469], [5.944, 3.879, 21.994], [7.875, 5.758, 18.568], [2.461, 8.956, 19.879], [4.196, 6.463, 23.096], [3.559, 2.298, 15.471], [2.444, 3.878, 21.996], [4.223, 8.097, 19.358], [9.443, 9.129, 21.996], [2.621, 10.263, 16.224], [5.946, 5.317, 23.52], [7.791, 2.19, 19.356], [0.93, 7.504, 19.401], [7.692, 7.717, 21.512], [0.696, 6.464, 23.096], [0.691, 7.716, 21.512], [9.444, 7.759, 23.469], [6.034, 8.961, 19.94], [10.053, 10.444, 14.554], [5.946, 0.068, 23.519], [1.867, 8.472, 16.201], [2.776, 7.058, 17.851], [7.696, 3.377, 17.825], [9.44, 3.517, 19.764], [2.441, 7.758, 23.471], [9.619, 0.996, 19.192], [2.443, 9.128, 21.998], [7.696, 6.464, 23.095], [4.188, 7.716, 21.513], [9.332, 6.103, 16.184], [0.694, 1.215, 23.094], [0.694, 10.242, 21.706], [9.32, 9.864, 17.944], [5.118, 1.049, 19.119], [0.488, 3.138, 17.535], [2.595, 6.255, 19.937], [0.69, 2.466, 21.51], [5.102, 8.846, 12.113], [8.53, 9.558, 15.275], [0.716, 2.378, 19.39], [9.47, 4.6, 17.727], [9.444, 0.067, 23.52], [4.187, 2.466, 21.51], [1.736, 1.608, 16.468], [0.696, 4.993, 21.706], [2.444, 0.066, 23.52], [5.797, 6.091, 16.424], [5.941, 2.509, 23.465], [3.817, 4.854, 18.372], [6.034, 4.93, 18.1], [2.447, 5.316, 23.521], [4.194, 1.215, 23.094], [9.441, 2.509, 23.465], [4.194, 4.992, 21.706], [5.942, 7.759, 23.468], [9.444, 3.88, 21.994], [4.935, 9.195, 17.723], [7.695, 1.216, 23.092], [4.193, 10.242, 21.706], [5.964, 3.604, 19.832], [10.468, 0.429, 16.537], [5.943, 9.13, 21.995], [4.048, 2.775, 19.283], [7.689, 2.468, 21.509], [2.305, 3.506, 19.979], [7.499, 7.555, 19.406], [9.445, 5.318, 23.52], [5.62, 6.579, 19.236], [7.695, 4.995, 21.704], [5.488, 0.715, 16.419], [2.407, 1.608, 18.369], [8.881, 5.19, 15.239], [6.058, 9.863, 12.399], [5.099, 3.101, 17.425], [6.655, 4.702, 10.274], [7.364, 0.391, 18.218], [7.956, 3.174, 13.857], [0.639, 8.818, 14.719], [0.499, 8.614, 17.708], [6.474, 3.598, 12.404], [9.097, 3.878, 15.579], [10.614, 5.886, 18.702], [7.796, 7.603, 15.606], [5.972, 4.012, 11.237], [4.341, 3.632, 13.592], [8.734, 1.152, 13.059], [7.913, 8.38, 17.624], [4.553, 9.727, 14.874], [8.096, 5.542, 14.203], [3.02, 5.91, 18.696]]}, "run_times": ["melt and quench of 2 cells with the learned potential PET-MAD, 64 runs (164 atoms): 3,859 to 5,714 s each on 4 vCPUs (AMD EPYC, Intel Xeon).", "r²SCAN relaxation, 127 runs (164 atoms): 118 to 786 s each on 16 vCPUs (AMD EPYC, Intel Xeon).", "HSE06 single point, 4 runs (164 atoms): 453 to 815 s each on 16 vCPUs (AMD EPYC, Intel Xeon)."]}